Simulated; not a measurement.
{"formula": "Ac2MgVO6", "space_group": "R-3", "property": "magnetic ground state among collinear orders", "method": {"name": "r²SCAN+U (U = 1 eV on V)", "program": "dft", "known_error": "On oxides and halides with a U in our tests, it told rightly whether a magnet has a net moment or is an antiferromagnet in 158 of 184, missed measured ordered moments by 0.3 μB on average, and gave an order to 10 of 11 that really have none."}, "notes": ["The moments are spins alone, and a site's is that within a sphere whose radius is about 0.4 of its atom's shortest bond.", "The values with spin–orbit coupling rest on a further run, with no atom moved and the spins started along c. All the others leave it out.", "A U can give moments to a compound with one d electron that really has none, as it does the metal SrVO₃, and VO₂, whose ions really pair."], "caution": "Some of these results are doubtful; see the notes after them.", "structure": {"cell": {"a": 5.641, "c": 13.565}, "sites": [["Mg", "3a", 0, 0, 0], ["Ac", "6c", 0, 0, 0.2503], ["V", "3b", 0, 0, 0.5], ["O", "18f", 0.0092, 0.4641, 0.247]], "relaxed_in": "r²SCAN+U (U = 1 eV on V)", "starting_structure": "a calculated one, made by putting other elements into a structure from the Materials Project or the Crystallography Open Database and relaxing it with the learned potential PET-OMat"}, "values": {"magnetic_order": "ferromagnetic", "kind_of_order_is_decided_in_this_method": true, "net_moment_μB_per_formula_unit": 1.0, "magnetisation_T": 0.094, "site_moments_μB": {"V": 0.8}, "with_spin_orbit": {"sizes_of_spin_moments_μB": {"V": 0.8}, "net_spin_moment_μB_per_formula_unit": 1.0}, "without_it_on_the_same_k_points": {"sizes_of_spin_moments_μB": {"V": 0.8}, "net_spin_moment_μB_per_formula_unit": 1.0}, "list_of_orders": [{"order": "parallel spins", "energy_meV_per_magnetic_atom": 0}, {"order": "spins opposed in 1/6 of the V–V pairs at 5.57 Å", "energy_meV_per_magnetic_atom": 1.4}, {"order": "spins opposed in 1/3 of the V–V pairs at 5.57 Å", "energy_meV_per_magnetic_atom": 2.9}, {"order": "spins opposed in 2/3 of the V–V pairs at 5.57 Å", "energy_meV_per_magnetic_atom": 4.4}, {"order": "spins opposed in all of the V–V pairs at 5.57 Å", "energy_meV_per_magnetic_atom": 4.9}]}, "ground_state": {"method": "r²SCAN+U", "program": "dft", "energy_above_hull_meV_per_atom": 0}, "notes_on_the_results": {"notes": ["By their coarse meshes of k-points, the list's energies can be several meV off.", "This is the lowest state found from six collinear starts. The list's distances and energies, per V, are from rougher runs with fewer k-points, on the structure relaxed from parallel spins. With the full k-points, and relaxed only where that promised a gain, the best other state of short period (spins opposed in 1/3 of the pairs at 5.57 Å) lies 2.8 meV per V higher. An order that turns over less often, as with two layers up and two down, or unevenly, as with one spin in four, lies closer to parallel spins, at +1.4 meV per V with the full k-points, but isn't counted as the best other state. The list leaves out the state without moments, which lies at +729.", "The electrons with a U may settle in several states, and this is the lowest that a search found in this cell."]}}